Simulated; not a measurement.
{"formula": "Ti6Nb2Mo", "space_group": "P-3m1", "property": "relaxed structure and formation energy", "method": {"name": "r²SCAN", "program": "dft", "known_error": "On alloys and other crystals with few anions or none in our tests, it missed measured formation enthalpies by 0.05 eV per atom and volumes by 1.5% on average. Its competing phases and elements may have used any of our builds. Put on one zero, their energies agreed within 0.13 meV per atom in nine of ten, but about one magnetic run in fifty ended in another state."}, "notes": ["A learned potential took the relaxation's first steps, and DFT finished it. No distortion of lower symmetry was looked for, except any that an order of spins or orbitals brings, so the crystal may be unstable against one.", "The hull is built from a list of measured and predicted phases of these elements, in the same method. Most of those were relaxed by a learned potential and then loosely by DFT, which in a few left the potential's cell as it was.", "In our tests the cohesive energies of 22 transition metals missed by 0.4 eV per atom on average, and a compound carries its elements' errors in proportion.", "The states at the Fermi level are averaged over about 0.1 eV.", "A label such as Ti1 counts that element's sites, in the structure's order.", "The formation energy is relative to ω-Ti (lower in r²SCAN than its usual form), bcc Nb and bcc Mo.", "Our list of phases has no other structure of this formula, so none was compared.", "r²SCAN can give a metal moments that are too large, or that the real one lacks, and can choose the wrong order."], "caution": "Some of these results are doubtful; see the notes after them.", "structure": {"cell": {"a": 4.547, "c": 8.622}, "sites": [["Ti", "2c", 0, 0, 0.3263], ["Ti", "2d", "1/3", "2/3", 0.0994], ["Ti", "2d", "1/3", "2/3", 0.7777], ["Nb", "2d", "1/3", "2/3", 0.4443], ["Mo", "1a", 0, 0, 0]], "relaxed_in": "r²SCAN", "before_relaxation": {"source": "a calculated one from the Alexandria database", "space_group": "P-3m1", "cell": {"a": 4.574, "c": 8.503}, "sites": [["Ti", "2c", 0, 0, 0.3109], ["Ti", "2d", "1/3", "2/3", 0.1004], ["Ti", "2d", "1/3", "2/3", 0.7617], ["Nb", "2d", "1/3", "2/3", 0.4313], ["Mo", "1a", 0, 0, 0]]}}, "values": {"formation_energy_eV_per_atom": 0.026, "energy_above_hull_meV_per_atom": 59, "cohesive_energy_eV_per_atom": 5.15, "band_gap_eV": 0.0, "states_at_fermi_level_per_eV_per_atom": 1.27, "unenhanced_sommerfeld_coefficient_mJ_per_K2_per_mol_of_atoms": 3.0, "density_g_per_cm3": 6.12, "volume_Å3_per_atom": 17.15, "magnetic_order": "ferromagnetic", "kind_of_order_is_decided_in_this_method": true, "net_moment_μB_per_formula_unit": 4.85, "dimensions_of_bonding": 3, "is_polar": false, "nearest_neighbours_Å": {"Ti–Mo": 2.76, "Ti–Ti": 2.77, "Nb–Nb": 2.8}, "neighbours": {"Ti1": "7 Ti (3 at 2.77, 1 at 3.00 and 3 at 3.27 Å), 1 Mo at 2.81 Å and 6 Nb (3 at 2.82 and 3 at 3.29 Å)", "Ti2": "3 Mo at 2.76 Å, 10 Ti at 2.77 to 3.27 Å and 1 Nb at 2.97 Å", "Ti3": "7 Ti (4 at 2.77 and 3 at 2.83 Å), 4 Nb (1 at 2.87 and 3 at 3.25 Å) and 3 Mo at 3.25 Å", "Nb": "3 Nb at 2.80 Å and 11 Ti at 2.82 to 3.29 Å", "Mo": "14 Ti (6 at 2.76, 2 at 2.81 and 6 at 3.25 Å)"}, "lowest_mixture_of_other_formulas": [{"formula": "Ti", "share_of_atoms": 0.667}, {"formula": "Nb2Mo", "space_group": "I4/mmm", "share_of_atoms": 0.333, "formation_energy_eV_per_atom": -0.1, "structure_is_from": "Alexandria"}], "energy_above_that_mixture_meV_per_atom": 59}, "notes_on_the_results": {"notes": ["In a separate calculation of its elastic constants at 0 K, a strain lowered the structure's energy, so it came out mechanically unstable. These values are for it undistorted."]}, "run_times": {"relaxation_and_ground_state": ["The learned potential PET-MAD, first guess at the structure, which DFT may not use (9 atoms): 10 s on 4 vCPUs (AMD EPYC).", "r²SCAN single point, 16 runs: from 10 s (9 atoms, 75 k-points, spin-polarised) to 59 s (9 atoms, 375 k-points, spin-polarised, light settings) on 4 vCPUs (AMD EPYC), summing to 5.8 min.", "r²SCAN single point, 29 runs: from 8 s (9 atoms, 576 k-points, spin-polarised, light settings) to 67 s (36 atoms, 144 k-points, spin-polarised, light settings) on 16 vCPUs (AMD EPYC), summing to 12 min.", "r²SCAN relaxation, 9 runs: from 11 s (9 atoms, 320 k-points, 8 steps) to 47 s (18 atoms, 144 k-points, spin-polarised, 8 steps) on 16 vCPUs (AMD EPYC), summing to 5.6 min.", "r²SCAN single point (9 atoms, 375 k-points, spin-polarised, light settings): 38 s on 4 vCPUs (AMD EPYC).", "r²SCAN relaxation (18 atoms, 128 k-points, spin-polarised, 9 steps): 8.3 min on 16 vCPUs (AMD EPYC).", "r²SCAN single point with band energies (9 atoms, 726 k-points, bands at 208 k-points, spin-polarised): 22 s on 16 vCPUs (AMD EPYC).", "Together these used 7.5 vCPU-hours."]}}